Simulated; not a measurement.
{"series": "Defects on As's site in AlAs, at a charge of −1, as scatterers of heat", "what_changes": "the guest", "about": "These values are gathered from the members' own records, and the series may have further members that aren't given here. A pair of members is compared in the methods that have both. The methods disagree on it if two put it in opposite orders, each by more than any stated margin, and it's otherwise too close to tell if one is within that margin. Signs are counted likewise. A percentage is null where the mean size is within the margin. Agreement between methods doesn't show that they're right.", "quantities": [{"quantity": "the thermal resistivity that 1e20 defects per cm³ add at 300 K, in m K/kW", "methods_and_checks": ["Each value is from VASP's force constants in that method, our T-matrix for one defect, and phono3py's Boltzmann equation, with our own sum over the three lowest branches. HSE06 and PBEsol take part of their force constants from r²SCAN, so the three aren't independent. Scattering by free carriers is left out, and for dopants that give them the measured added resistivity is typically four times r²SCAN's. For other impurities r²SCAN's is typically off by a factor of 1.6, either way. Both missed our pass mark of 1.5. Defects nearly always lower the conductivity, so the tally of signs says little here."], "members": [{"member": "C", "r²SCAN": 11.2, "HSE06": 11.1, "PBEsol": 11.7}, {"member": "O", "note": "In r²SCAN the guest has moved 0.9 Å off the site of the As that it replaces, so it isn't a plain substitution.", "r²SCAN": 22.0, "HSE06": 23.6, "PBEsol": 22.3}, {"member": "Si", "r²SCAN": 5.4, "HSE06": 5.38, "PBEsol": 5.36}, {"member": "Ge", "r²SCAN": 2.09, "HSE06": 2.11, "PBEsol": 2.4}, {"member": "Sn", "r²SCAN": 12.8, "HSE06": 12.9, "PBEsol": 13.4}], "agreement": {"all methods": {"on_each_member's_sign": {"agree": 5, "disagree": 0}, "on_each_pair's_order": {"agree": 10, "disagree": 0}}, "HSE06 against r²SCAN": {"on_each_member's_sign": {"agree": 5, "disagree": 0}, "on_each_pair's_order": {"agree": 10, "disagree": 0}, "mean_difference": 0.32, "mean_absolute_difference_as_percent_of_the_mean_size": 3.4, "mean_absolute_difference_in_changes_between_members_as_percent_of_their_mean_size": 7.5}, "PBEsol against r²SCAN": {"on_each_member's_sign": {"agree": 5, "disagree": 0}, "on_each_pair's_order": {"agree": 10, "disagree": 0}, "mean_difference": 0.334, "mean_absolute_difference_as_percent_of_the_mean_size": 3.3, "mean_absolute_difference_in_changes_between_members_as_percent_of_their_mean_size": 3.1}}}, {"quantity": "the fall in the conductivity, as a mean over directions, at 300 K with 1e20 defects per cm³, in per cent", "methods_and_checks": ["Each value is from VASP's force constants in that method, our T-matrix for one defect, and phono3py's Boltzmann equation, with our own sum over the three lowest branches. HSE06 and PBEsol take part of their force constants from r²SCAN, so the three aren't independent. Scattering by free carriers is left out, and for dopants that give them the measured added resistivity is typically four times r²SCAN's. For other impurities r²SCAN's is typically off by a factor of 1.6, either way. Both missed our pass mark of 1.5. Defects nearly always lower the conductivity, so the tally of signs says little here."], "members": [{"member": "C", "r²SCAN": 52.8, "HSE06": 52.5, "PBEsol": 45.2}, {"member": "O", "note": "In r²SCAN the guest has moved 0.9 Å off the site of the As that it replaces, so it isn't a plain substitution.", "r²SCAN": 68.7, "HSE06": 70.2, "PBEsol": 61.1}, {"member": "Si", "r²SCAN": 35.1, "HSE06": 34.9, "PBEsol": 27.4}, {"member": "Ge", "r²SCAN": 17.3, "HSE06": 17.4, "PBEsol": 14.5}, {"member": "Sn", "r²SCAN": 56.2, "HSE06": 56.2, "PBEsol": 48.7}], "agreement": {"margin": 1.0, "all methods": {"on_each_member's_sign": {"agree": 5, "disagree": 0}, "on_each_pair's_order": {"agree": 10, "disagree": 0}}, "HSE06 against r²SCAN": {"on_each_member's_sign": {"agree": 5, "disagree": 0}, "on_each_pair's_order": {"agree": 10, "disagree": 0}, "mean_difference": 0.22, "mean_absolute_difference_as_percent_of_the_mean_size": 0.9, "mean_absolute_difference_in_changes_between_members_as_percent_of_their_mean_size": 3.1}, "PBEsol against r²SCAN": {"on_each_member's_sign": {"agree": 5, "disagree": 0}, "on_each_pair's_order": {"agree": 10, "disagree": 0}, "mean_difference": -6.64, "mean_absolute_difference_as_percent_of_the_mean_size": 14.4, "mean_absolute_difference_in_changes_between_members_as_percent_of_their_mean_size": 8.0}}}, {"quantity": "the guest's mean stiffness against being moved alone, as a change in per cent from that of the atom that it replaces", "methods_and_checks": ["Each value is from VASP's force constants in that method, our T-matrix for one defect, and phono3py's Boltzmann equation, with our own sum over the three lowest branches. HSE06 and PBEsol take part of their force constants from r²SCAN, so the three aren't independent. Scattering by free carriers is left out, and for dopants that give them the measured added resistivity is typically four times r²SCAN's. For other impurities r²SCAN's is typically off by a factor of 1.6, either way. Both missed our pass mark of 1.5."], "members": [{"member": "C", "r²SCAN": 35.0, "HSE06": 35.0, "PBEsol": 40.0}, {"member": "O", "note": "In r²SCAN the guest has moved 0.9 Å off the site of the As that it replaces, so it isn't a plain substitution.", "r²SCAN": -8.0, "HSE06": -11.0, "PBEsol": -10.0}, {"member": "Si", "r²SCAN": 13.0, "HSE06": 12.0, "PBEsol": 13.0}, {"member": "Ge", "r²SCAN": 9.0, "HSE06": 8.0, "PBEsol": 8.0}, {"member": "Sn", "r²SCAN": 6.0, "HSE06": 4.0, "PBEsol": 4.0}], "agreement": {"margin": 2.0, "all methods": {"on_each_member's_sign": {"agree": 5, "disagree": 0}, "on_each_pair's_order": {"agree": 10, "disagree": 0}}, "HSE06 against r²SCAN": {"on_each_member's_sign": {"agree": 5, "disagree": 0}, "on_each_pair's_order": {"agree": 10, "disagree": 0}, "mean_difference": -1.4, "mean_absolute_difference_as_percent_of_the_mean_size": 9.9, "mean_absolute_difference_in_changes_between_members_as_percent_of_their_mean_size": 7.5}, "PBEsol against r²SCAN": {"on_each_member's_sign": {"agree": 5, "disagree": 0}, "on_each_pair's_order": {"agree": 10, "disagree": 0}, "mean_difference": 0.0, "mean_absolute_difference_as_percent_of_the_mean_size": 14.1, "mean_absolute_difference_in_changes_between_members_as_percent_of_their_mean_size": 17.2}}}]}